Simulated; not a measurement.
{"formula": "Rb4InI5", "space_group": "I4", "property": "effective masses", "method": {"name": "r²SCAN+rVV10 without spin–orbit coupling or phonons, as the bare bands' conductivity masses, averaged over each edge's carriers at 300 K", "program": "The DFT code and BoltzTraP2 26.3.1", "known_error": "In our tests against HSE06 with spin–orbit coupling, r²SCAN's mean masses were 8% off for the electrons of 12 semiconductors and 13% off for the holes of nine, which were mostly too light."}, "notes": ["A carrier's mass is the harmonic mean over directions.", "The distance to the next band is the least at one k-point, among the states within 0.1 eV of the edge.", "Spin–orbit coupling on its heavy atoms can change the masses markedly.", "Values are capped at 50 mₑ. A heavier mass is only rough, and the interpolation's noise can make it far too light.", "Coordinates of k are in the reciprocal axes of the conventional cell.", "The remaining notes are on the crystal's structure and ground state.", "The gap of a halide in r²SCAN+rVV10 is typically 25 to 35% too narrow, by our tests."], "values": {"electron_mass_mₑ": 0.51, "electron_masses_by_direction_mₑ": {"in the ab plane": "over 50", "along c": 0.17}, "electron_density_of_states_mass_mₑ": 4.7, "effective_density_of_conduction_states_at_300_K_per_cm3": 2.6e+20, "conduction_bottom_at": "zone-boundary point k = (0.5, 0, 0.5)", "distance_to_the_next_conduction_band_eV": 0.47, "hole_mass_mₑ": 1.1, "hole_masses_by_direction_mₑ": {"in the ab plane": 19, "along c": 0.37}, "hole_density_of_states_mass_mₑ": 4.0, "effective_density_of_valence_states_at_300_K_per_cm3": 2e+20, "valence_top_at": "zone-boundary point k = (0.5, 0.5, 0.5)", "distance_to_the_next_valence_band_eV": 1.22}, "structure": {"cell": {"a": 11.413, "c": 7.242}, "sites": [["Rb", "8c", 0.0978, 0.2989, 0], ["In", "2a", 0, 0, 0.5091], ["I", "2a", 0, 0, 0.0536], ["I", "8c", 0.0972, 0.293, 0.4999]], "relaxed_in": "r²SCAN+rVV10", "starting_structure": "a calculated one from the Alexandria database"}, "ground_state": {"method": "r²SCAN+rVV10", "program": "dft", "energy_above_hull_meV_per_atom": 18, "magnetic_order": "none"}, "notes_on_the_results": {"notes": ["Electrons, whose edge lies at the zone-boundary point k = (0.5, 0, 0.5): 250 mₑ in the ab plane and 0.17 along c, with a harmonic mean of 0.51. Their density-of-states mass, with all bands and valleys, is 4.72 mₑ. At the edge's own wavevector, the next band lies 0.59 eV higher. Among the states within 0.1 eV of the edge, that vertical distance falls to about 0.47 eV."]}, "run_times": {"this_property": ["r²SCAN+rVV10 single point with band energies, 2 runs (10 atoms, 24 k-points): 16 s (bands at 1 k-point) and 23 s (bands at 20 k-points) on 4 vCPUs (Intel Xeon).", "r²SCAN+rVV10 single point with band energies, 5 runs (10 atoms, 24 k-points): from 10 s (bands at 69 k-points) to 42 s (bands at 320 k-points) on 16 vCPUs, summing to 2.1 min.", "BoltzTraP2, band interpolation and Boltzmann transport (10 atoms, 2 bands, 553 irreducible k-points): 8 s on 4 vCPUs (Intel Xeon).", "Together these used 36 vCPU-minutes."]}}